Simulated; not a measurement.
{"formula": "TiFe2Rh", "space_group": "F-43m", "property": "orbital make-up of the electronic states", "method": {"name": "r²SCAN, with Löwdin's projections of the states", "program": "our DFT code", "known_error": "In our tests on 61 crystals, our DFT code and VASP agreed within 0.05 eV on a centre and 1 point on a share nine times in ten, but another choice of orbitals often changes a share by 10 to 60% of itself, and typically moves a centre by 0.1 eV, or by 0.3 for an early metal's d and 0.7 for a metal's p."}, "notes": ["Our DFT code projects the states on free atoms' orbitals, made orthogonal by Löwdin's method, and our own script averages over energy, so counts and shares are approximate.", "A shell's centre is the mean energy of the middle 80% of its filled states, over all its element's atoms, and its marks are the means around their 10% and 90% points. Its count includes its share of the bonds, so a formally empty shell has one too.", "Energies are from the Fermi level, and states are counted down to −12 eV, or −17 for Ti 3d. A shell may have gaps between its marks, so its centre is a mean and needn't be a level. Weight in a distant band can pull a mark far out, and the centre too.", "Densities of states are of both spins, and are converged to about 5%, except beside narrow peaks and in dips. Those at the Fermi level are averaged over about 0.1 eV, so beside a steep edge they take in its tail.", "The rest of the states lies in shells that aren't named, such as most elements' outer s, or in no orbital, as between the atoms. Most metals' empty p shells aren't projected on, so their neighbours' counts and shares take in part of that weight.", "The remaining notes are on the crystal's structure and ground state.", "r²SCAN puts the magnetic metals Cr, Fe and Co too low in energy beside many of their compounds, so one that has been made can seem unstable, most of all where that element is among its competing phases.", "r²SCAN can give a metal moments that are too large, or that the real one lacks, and can choose the wrong order."], "values": {"filled_shells": {"Ti 3d": {"electrons_per_atom": 2.9, "centre_eV": -2.6, "lower_mark_eV": -5.0, "upper_mark_eV": -0.8}, "Fe 3d": {"electrons_per_atom": 6.7, "centre_eV": -2.79, "lower_mark_eV": -4.9, "upper_mark_eV": -1.0}, "Rh 4d": {"electrons_per_atom": 8.3, "centre_eV": -3.64, "lower_mark_eV": -5.2, "upper_mark_eV": -1.8}}, "states_at_the_fermi_level_per_eV_per_atom": 0.35, "mean_states_per_eV_per_atom_in_ranges_from_the_fermi_level": {"−1.5 to 0 eV": 0.83, "−0.3 to 0 eV": 0.2, "0 to 0.3 eV": 0.61, "0 to 1.5 eV": 1.07}, "shares_at_the_fermi_level_percent": {"Ti 3d": 31, "Fe 3d": 27, "Rh 4d": 11, "the rest": 31}, "states_at_the_fermi_level_per_eV_per_atom_of_its_element": {"Ti 3d": 0.43, "Fe 3d": 0.19, "Rh 4d": 0.16}}, "structure": {"cell": {"a": 5.959}, "sites": [["Ti", "4a", 0, 0, 0], ["Fe", "4b", 0.5, 0.5, 0.5], ["Fe", "4c", 0.25, 0.25, 0.25], ["Rh", "4d", 0.75, 0.75, 0.75]], "relaxed_in": "r²SCAN", "starting_structure": "a calculated one from the Open Quantum Materials Database"}, "ground_state": {"method": "r²SCAN", "program": "our DFT code", "energy_above_hull_meV_per_atom": 62, "magnetic_order": "ferrimagnetic"}, "notes_on_the_results": {"notes": ["Within 1.5 eV of the Fermi level the density of states, per eV and atom and averaged over about 0.1 eV, is highest (1.79) at +0.85 eV. It stays above half of that from +0.48 to +1.23 eV. Within 1.5 eV of the Fermi level it is lowest (0.19) at −0.20 eV."]}, "run_times": {"this_property": ["Our DFT code, r²SCAN single point with density of states (4 atoms, 10×10×10 k-mesh, 19×19×19 k-mesh for the density of states, spin-polarised): 79 s on 4 vCPUs (Intel Xeon)."]}}